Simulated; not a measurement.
{"formula": "SnO2", "space_group": "P4_2/mnm", "property": "a dopant's or impurity's charge states, levels and formation energy", "of": {"defect": "interstitial Na"}, "series": ["Guests between the atoms in SnO2 (P4_2/mnm)", "Na between the atoms in different crystals"], "results": {"r²SCAN": {"method": {"name": "r²SCAN supercell at one k-point, searched from several starting structures in PBEsol, corrected for its size, and set against HSE06's band edges, with the energies of the states that are stable or nearly so from a larger supercell of 144 atoms", "program": "VASP 6.6.1 for the supercells and the alignment of the band edges, and our DFT code for the host's permittivities, gap in HSE06 and competing phases, with our own scripts for the search, the relaxations and the size correction", "known_error": "As it's run here, against 10 measured levels of interstitials (all in Si or Ge), this method was 0.08 eV off on average, or 7% of the gap (18% at worst), where guessing mid-gap is 27% off. Any that it didn't find in the gap (2) count as at its edge. That passed our mark. The tests of the method as it's run here weren't blind: the calculation, and our rules for which values count, were refined after results on those cases had been seen, though nothing was fitted to them. Formation energies were checked only for 8 interstitial 3d metals in Si, and were 0.43 eV (16%) from measured ones on average, and mostly too low.", "formation_energies": "They are VASP's, all shifted by under 0.01 eV, which is our DFT code's difference from it on single points at a charge of +1, each with its own elements. That is because VASP's PAW files here are lighter."}, "values": {"host_band_gap_in_HSE06_eV": 2.85, "stable_charges": [1, 0], "transition_levels": [{"charges": "+1/0", "rests_on": "a hydrogen-like model with r²SCAN's band mass", "above_valence_band_eV": 2.83, "below_conduction_band_eV": 0.02, "kind": "shallow donor"}], "formation_energy_with_fermi_level_at_valence_band_top_eV": {"+1": -0.68, "0": 2.15}, "formation_energy_with_fermi_level_in_mid_gap_eV": 0.75, "growth_for_these_energies": {"favours_the_defect": "most", "chemical_potentials_from_elements_at_0_K_eV": {"Na": -1.57}, "in_equilibrium_with": ["elemental Sn", "solid Na₂SnO₃ from the Materials Project"]}}, "bader_charges": {"method": "Bader's partition of r²SCAN's density in our DFT code, on VASP's structures and spins, in units of e. They are usually much smaller than formal charges.", "by_the_cell's_charge": {"+1": {"guest": 0.83, "nearest_neighbours": [{"element": "O", "count": 6, "mean_charge": -1.32, "in_the_perfect_crystal": -1.31}]}}}, "second_code": {"method": "Our DFT code repeated the stable states in r²SCAN as single points on VASP's structures and spins, with its own PAW files and its own energies of the elements. It then searched each for a lower electronic state, with the spin free and the atoms held. The structures, the band edges, any change in a larger supercell and any hydrogen-like estimate are taken from the first calculation, so those aren't checked.", "formation_energy_from_the_elements_in_mid_gap": {"VASP_eV": -0.82, "dft_eV": -0.82, "difference_as_percent": -0.1}, "search_by_charge": {"+1": "It found no state more than 0.05 eV lower."}}}, "HSE06": {"method": {"name": "HSE06 supercell at one k-point, with the atoms relaxed from where r²SCAN left them after a search in PBEsol, and corrected for its size, with r²SCAN's changes of energy in a larger supercell of 144 atoms", "program": "Our DFT code, after the semilocal runs in VASP 6.6.1, with our own scripts for the search, the relaxations and the size correction", "known_error": "As it's run here, against 9 measured levels of interstitials (all in Si or Ge), this method was 0.13 eV off on average, or 12% of the gap (28% at worst), where guessing mid-gap is 26% off. Any that it didn't find in the gap (2) count as at its edge. That missed our pass mark, since it lacked over a fifth of the levels. It gave no value for 1 more. The tests of the method as it's run here weren't blind: the calculation, and our rules for which values count, were refined after results on those cases had been seen, though nothing was fitted to them."}, "values": {"host_band_gap_eV": 2.86, "stable_charges": [1, 0], "transition_levels": [{"charges": "+1/0", "rests_on": "a hydrogen-like model with r²SCAN's band mass", "above_valence_band_eV": 2.84, "below_conduction_band_eV": 0.03, "kind": "shallow donor"}]}}, "DD-RSH-CAM": {"method": {"name": "DD-RSH-CAM supercell at one k-point, with the atoms relaxed from where r²SCAN left them after a search in PBEsol, and corrected for its size, with r²SCAN's changes of energy in a larger supercell of 144 atoms", "program": "Our DFT code, after the semilocal runs in VASP 6.6.1, with our own scripts for the search, the relaxations and the size correction", "known_error": "As it's run here, against 9 measured levels of interstitials (all in Si or Ge), this method was 0.23 eV off on average, or 20% of the gap (54% at worst), and mostly too high, where guessing mid-gap is 26% off. Any that it didn't find in the gap (2) count as at its edge. That missed our pass mark, since it lacked over a fifth of the levels. It gave no value for 1 more. The tests of the method as it's run here weren't blind: the calculation, and our rules for which values count, were refined after results on those cases had been seen, though nothing was fitted to them."}, "values": {"host_band_gap_eV": 4.14, "stable_charges": [1, 0], "transition_levels": [{"charges": "+1/0", "rests_on": "a hydrogen-like model with r²SCAN's band mass", "above_valence_band_eV": 4.12, "below_conduction_band_eV": 0.03, "kind": "shallow donor"}]}}}, "agreement": "The functionals r²SCAN, HSE06 and DD-RSH-CAM agree that this defect can turn positive (a donor level), and that it is stable at a charge of +1 and 0. A level counts here however deep it is, and needn't dope the crystal. The one level that can be compared is (+1/0): r²SCAN, HSE06 and DD-RSH-CAM make it shallow by the same hydrogen-like model, and differ by 1% of the gap. These results aren't independent: the hybrids start from r²SCAN's structures and spins, or from each other's, and try no other charge, and r²SCAN takes HSE06's band edges.", "formation_energy_from_the_elements_in_mid_gap": {"about": "The guest comes from its element at 0 K, and any atom that it replaces returns to its own, so no compound limits their chemical potentials. The Fermi level is in the middle of HSE06's gap, and each method has its own lowest charge there. The elements have r²SCAN's structures and magnetic orders in each method, but for weak moments and moves worth under 0.05 eV, and any change that r²SCAN found in a larger supercell is added in each. Unless it's noted otherwise, the r²SCAN and rev-vdW-DF2 values are VASP's, shifted by our DFT code's difference from it on single points in r²SCAN. The HSE06 value comes from the same code and supercells as its levels, with no dispersion forces. The rev-vdW-DF2 value comes from single points in VASP on r²SCAN's structures and spins, at each charge within 0.5 eV of the lowest in r²SCAN. HSE06's and rev-vdW-DF2's formation energies haven't been checked against measurements.", "r²SCAN": {"program": "VASP, shifted towards our DFT code", "charge": 1, "energy_eV": -0.82}, "HSE06": {"program": "our DFT code", "charge": 1, "energy_eV": -0.56, "by_charge_with_fermi_level_at_valence_band_top_eV": {"+1": -1.99}}, "rev-vdW-DF2": {"program": "VASP, shifted towards our DFT code", "charge": 1, "energy_eV": -0.7}, "agreement": {"on_the_sign": "they agree", "spread_eV": 0.26, "spread_as_percent_of_the_mean_size": 37}}, "explaining_quantities": {"about": "These are for the first supercell, and the charges that came out stable, except those whose energy is only an estimate. Each functional relaxes from the last one's structure, and stops once it's predicted to gain under 8 meV more (16 in r²SCAN, after its first step), so distances may be a few hundredths of an Å off its own minimum, or still the last one's. One k-point can split bonds that should be equal, by as much as 6% for a soft centre in a narrow gap, and so a splitting of that size doesn't show a real distortion. A guest's move off its site may be false too. Orbitals are Kohn–Sham ones at the supercell's one k-point, which misses the band edges, and count from that functional's own valence-band top with no correction for the cell's charge, so they aren't transition levels. The nearest atoms needn't all be bonded.", "host_band_edges_on_r²SCAN's_structure_with_the_mean_potentials_aligned": {"r²SCAN": {"valence_band_top_eV": 0.0, "conduction_band_bottom_eV": 1.8}, "HSE06": {"valence_band_top_eV": -0.92, "conduction_band_bottom_eV": 1.93}}, "host_static_permittivity_in_r²SCAN_principal_values": [9.6, 12.0, 12.0], "r²SCAN": {"moments_and_shares": "within VASP's atomic spheres", "by_charge": {"+1": {"no_atom_moved_in_this_functional": true, "nearest_atoms_Å": {"O": [2.03, 2.03, 2.22, 2.22, 2.24, 2.25]}, "largest_move_of_a_host_atom_Å": 0.31, "the_cell's_moment_μB": 0, "highest_filled_orbital": {"eV": -0.24, "percent_on_the_guest": 0}, "lowest_empty_orbital": {"eV": 2.68, "percent_on_the_guest": 0}}}}, "HSE06": {"moments_and_shares": "Hirshfeld's and Voronoi's, in our DFT code", "by_charge": {"+1": {"nearest_atoms_Å": {"O": [2.02, 2.02, 2.24, 2.24, 2.26, 2.26]}, "largest_move_of_a_host_atom_Å": 0.3, "the_cell's_moment_μB": 0, "highest_filled_orbital": {"eV": -0.24, "percent_on_the_guest": 0}, "lowest_empty_orbital": {"eV": 3.77, "percent_on_the_guest": 0}}}}, "DD-RSH-CAM": {"moments_and_shares": "Hirshfeld's and Voronoi's, in our DFT code", "by_charge": {"+1": {"nearest_atoms_Å": {"O": [1.99, 1.99, 2.25, 2.25, 2.26, 2.26]}, "largest_move_of_a_host_atom_Å": 0.27, "the_cell's_moment_μB": 0, "highest_filled_orbital": {"eV": -0.23, "percent_on_the_guest": 0}, "lowest_empty_orbital": {"eV": 5.12, "percent_on_the_guest": 0}}}}}, "structure": {"host": {"relaxed_in": "r²SCAN", "relaxed_by": "our DFT code", "cell": {"a": 4.759, "c": 3.201}, "sites": [["Sn", "2a", 0, 0, 0], ["O", "4f", 0.3059, 0.3059, 0]], "starting_structure": "a measured one from the Crystallography Open Database"}, "defect_in_r²SCAN": {"supercell_vectors_Å": [[9.519, 0.0, 0.0], [0.0, 9.519, 0.0], [0.0, 0.0, 9.603]], "the_16_nearest_atoms_from_the_guest_by_charge_Å": {"+1": [["O", -1.14, 1.68, -0.02], ["O", 1.14, -1.67, -0.02], ["O", 1.41, 0.86, 1.48], ["O", -1.41, -0.86, 1.49], ["O", -1.41, -0.85, -1.52], ["O", 1.41, 0.85, -1.53], ["Sn", -2.61, 0.08, -0.02], ["Sn", 2.61, -0.08, -0.02], ["Sn", 0.0, -2.45, 1.59], ["Sn", 0.0, 2.45, 1.59], ["Sn", 0.0, -2.44, -1.63], ["Sn", 0.0, 2.45, -1.63], ["O", -0.94, -3.3, -0.02], ["O", 0.94, 3.3, -0.02], ["O", 0.93, -1.47, 3.16], ["O", -0.93, 1.47, 3.16]]}}}, "notes": {"on all the methods": ["Charges from +1 to −1 were calculated, in a supercell of 72 atoms whose images lie 9.5 Å apart. There, at one mean-value k-point, away from Γ, VASP relaxed 20 defect structures with PBEsol, and then, with r²SCAN, the best at each charge that the defect held. A relaxation stops, often at its first step in the second functional, once it is predicted to gain under 4 meV more in the first or 8 meV in the second (16 after its first step), and that gain is counted. One that runs out of steps may have up to 50 meV left. The size correction (after Kumagai and Oba) uses a static permittivity of 9.6 to 12.0 by axis. Of the structures in PBEsol, 12 began from random places, at a charge of +1. Where PBEsol left other forms near the best there, the lowest few were relaxed in r²SCAN too. That stage found no clearly lower state that is counted.", "Only its likeliest places and some random ones were calculated, so a lower one may have been missed.", "A guest that takes a host atom's site, and leaves that atom between the others, can count as this defect too, but the search often misses such forms. The values aren't compared with those of the two as separate defects, which may cost less.", "Only the nearest neighbours are listed, so longer bonds may be left out.", "Every value leaves out spin–orbit coupling, which in r²SCAN hardly changes the host's gap.", "The host was relaxed with its symmetry kept. On a coarser k-mesh that both codes took, VASP's gap with the supercell's PAW files differs from our DFT code's in HSE06 by −0.016 eV (−0.5%), and in DD-RSH-CAM by −0.038 eV (−0.9%).", "DD-RSH-CAM's share of exact exchange comes from the electronic permittivity in r²SCAN, and wasn't made self-consistent. Fitted to the screening in the random-phase approximation on r²SCAN's bands, its inverse range is 1.46 Å⁻¹.", "The search can still miss a lower structure. In 91 settled defects of a random sample, twelve further random starting structures at each charge that they held lowered the least energy at some Fermi level by over 0.1 eV in 11, in r²SCAN's first supercell. The median of those falls was 0.4 eV (17% of the gap), and the largest 1.9 eV. Counting unstable charges too, 27 of 424 states fell by over 0.1 eV. This record's values include no such further random structures.", "To scale any error here, 0.1 eV is 3.5% of this crystal's gap in HSE06. The tests and other runs of ours that the methods' notes cite mostly used earlier builds of the programs."], "on r²SCAN": ["Aligned by the mean electrostatic potential, HSE06's valence-band top lies 0.92 eV below r²SCAN's, and its conduction-band bottom 0.13 eV above r²SCAN's, whose gap is 1.80 eV with the supercell's settings. Unless it is said below, a deep level stays put while those edges move, so its depth changes by that edge's shift.", "With r²SCAN, VASP also relaxed the states that are stable or nearly so in a larger supercell, of 144 atoms whose images lie 13.5 Å apart, and corrected them likewise. That changed their energies by +0.03 eV at +1. The results include those changes, while the structures are the first cell's. Any other charge takes the change of the nearest one that was repeated. Counting from the valence-band top, the first cell alone gave (+1/0) shallow, about 0.025 eV from the conduction-band bottom by a hydrogen-like model.", "The level (+1/0) is shallow: no deeper state of its electron was found by a search that began in PBEsol, and a hydrogen-like model with a calculated band mass of 0.22 free-electron masses binds it by roughly 0.025 eV.", "At a charge of +1, it has 6 O at 2.03 to 2.25 Å.", "From its element at 0 K, whatever else that would form, it costs 1.57 eV less.", "O₂ is taken as no richer than at 1000 K and 1 bar, and all else is at 0 K. With the Fermi level less than 0.68 eV above the valence-band top its energy is below zero, so it would form until it had pushed the Fermi level back.", "HSE06 often makes so wide a gap too narrow, by a few tenths of an eV or, in the widest, by over 2 eV, so levels may lie further from one edge or both than is given, and one just inside the true gap may be missed. The edges' error also passes into the formation energies of charged states, and of those with a shallow or localised carrier.", "The chemical potentials rest on energies at 0 K in r²SCAN, by our DFT code, of the elements, the host and any competing phases, each relaxed within its symmetry and searched for lower magnetic states in small cells. Those phases were picked from lists of known and predicted crystals by earlier calculations and learned potentials' estimates, so one may have been missed. Unmeasured cells that seem to be only the host with a little of the guest weren't counted.", "The potentials depend on a compound of which our lists have no measured structure. If it isn't really so stable, the defect would usually cost less."], "on HSE06": ["Our DFT code then relaxed the perfect cell and two of the defect's structures in HSE06, on the same lattice. The perfect cell's atoms hardly moved. The valence-band top and the gap of 2.86 eV are HSE06's by our DFT code for the crystal's own cell, whose atoms were relaxed likewise, but on a k-mesh and with its symmetry kept. That widened the gap by 0.01 eV.", "At each structure's end our DFT code searched for a lower electronic state, with the net spin free. The atoms were held in that search, so it can miss a state that is lower only once they have moved. For the states that count it found none more than 0.03 eV lower.", "With r²SCAN, VASP also relaxed the states that are stable or nearly so in a larger supercell, of 144 atoms whose images lie 13.5 Å apart, and corrected them likewise. That changed their energies by +0.03 eV at +1. HSE06 wasn't run in that cell, and its energies at those charges are given the same changes. Any other charge takes the change of the nearest one that was repeated.", "As the Fermi level rises through the gap, the defect's charge goes from +1 to 0. (+1/0) is shallow: no deeper state of its electron was found, and a hydrogen-like model with a calculated band mass of 0.22 free-electron masses binds it by roughly 0.025 eV. No negative state was found to be stable in the gap.", "Counting from the valence-band top, the study from r²SCAN's energies, in HSE06's gap of 2.85 eV on r²SCAN's structure, has (+1/0) shallow, about 0.025 eV from the conduction-band bottom by a hydrogen-like model.", "At a charge of +1, it has 6 O at 2.02 to 2.26 Å.", "In HSE06 some of the charge is in a band at a charge of 0, so that state is left out.", "The defect's own relaxation in HSE06 gained 0.02 eV at +1.", "These further numbers aren't settled. A state at a charge of 0 isn't counted, since some of the charge is in a band. If it is counted, then by HSE06's own states, at +1 and 0, (+1/0) lies 0.65 eV inside the conduction band. The energy of so spread an electron depends on the cell. At its one k-point, the perfect crystal's lowest empty level lies 1.00 eV above the conduction-band bottom, and the electron gains up to 0.15 eV by exchange with itself.", "A shallow level's depth isn't the hybrid's own, since the model takes the mass and permittivity that the study in r²SCAN used. HSE06 often makes so wide a gap too narrow, by a few tenths of an eV or, in the widest, by over 2 eV, so levels may lie further from one edge or both than is given, and one just inside the true gap may be missed."], "on DD-RSH-CAM": ["Our DFT code then relaxed the perfect cell and two of the defect's structures in DD-RSH-CAM, on the same lattice. The perfect cell's atoms moved by up to 0.01 Å, which gained 0.02 eV, and the defect's structures were given the same moves beforehand. The valence-band top and the gap of 4.14 eV are DD-RSH-CAM's by our DFT code for the crystal's own cell, whose atoms were relaxed likewise, but on a k-mesh and with its symmetry kept. That widened the gap by 0.02 eV. DD-RSH-CAM's share of exact exchange falls from 100% at short range to 24% at long range, which is the inverse of the crystal's electronic permittivity, and is half way between at 0.3 Å.", "At each structure's end our DFT code searched for a lower electronic state, with the net spin free. The atoms were held in that search, so it can miss a state that is lower only once they have moved. For the states that count it found none more than 0.03 eV lower.", "With r²SCAN, VASP also relaxed the states that are stable or nearly so in a larger supercell, of 144 atoms whose images lie 13.5 Å apart, and corrected them likewise. That changed their energies by +0.03 eV at +1. DD-RSH-CAM wasn't run in that cell, and its energies at those charges are given the same changes. Any other charge takes the change of the nearest one that was repeated.", "As the Fermi level rises through the gap, the defect's charge goes from +1 to 0. (+1/0) is shallow: no deeper state of its electron was found, and a hydrogen-like model with a calculated band mass of 0.22 free-electron masses binds it by roughly 0.025 eV. No negative state was found to be stable in the gap.", "Counting from the valence-band top, the study from r²SCAN's energies, in HSE06's gap of 2.9 eV, has (+1/0) shallow, about 0.025 eV from the conduction-band bottom by a hydrogen-like model.", "At a charge of +1, it has 6 O at 1.99 to 2.26 Å.", "In DD-RSH-CAM some of the charge is in a band at a charge of 0, so that state is left out.", "The defect's own relaxation in DD-RSH-CAM gained 0.05 eV at +1.", "These further numbers aren't settled. A state at a charge of 0 isn't counted, since some of the charge is in a band. If it is counted, then by DD-RSH-CAM's own states, at +1 and 0, (+1/0) lies 0.39 eV inside the conduction band. The energy of so spread an electron depends on the cell. At its one k-point, the perfect crystal's lowest empty level lies 1.07 eV above the conduction-band bottom, and the electron gains up to 0.45 eV by exchange with itself.", "A shallow level's depth isn't the hybrid's own, since the model takes the mass and permittivity that the study in r²SCAN used. In our tests on oxides of Zn, Cd or main-group metals, DD-RSH-CAM's gap was usually wider than the measured one, in nine of them by 0.7 eV on average. So this gap may be too wide, and levels may lie nearer one edge or both than is given."]}, "run_times": ["HSE06 single point, with a search for lower states, in our DFT code (72 atoms): 282 s on 8 vCPUs (AMD EPYC).", "HSE06 relaxation, with a search for lower states, in our DFT code (72 atoms): 135 s on 8 vCPUs (AMD EPYC).", "HSE06 band edges of the host in our DFT code (6 atoms): 7 s on 16 vCPUs (AMD EPYC).", "HSE06 relaxation of the host's own cell in our DFT code (6 atoms): 16 s on 8 vCPUs (AMD EPYC).", "HSE06 band edges of the host in our DFT code (6 atoms): 15 s on 8 vCPUs (AMD EPYC).", "HSE06 relaxation, with a search for lower states, in our DFT code, 2 runs (73 atoms): 14 to 22 s each on one H200.", "DD-RSH-CAM single point, with a search for lower states, in our DFT code (72 atoms): 334 s on 8 vCPUs (AMD EPYC).", "DD-RSH-CAM relaxation, with a search for lower states, in our DFT code (72 atoms): 217 s on 8 vCPUs (AMD EPYC).", "DD-RSH-CAM band edges of the host in our DFT code (6 atoms): 11 s on 16 vCPUs (AMD EPYC).", "DD-RSH-CAM relaxation of the host's own cell in our DFT code (6 atoms): 16 s on 8 vCPUs (AMD EPYC).", "DD-RSH-CAM band edges of the host in our DFT code (6 atoms): 15 s on 8 vCPUs (AMD EPYC).", "DD-RSH-CAM relaxation, with a search for lower states, in our DFT code, 2 runs (73 atoms): 23 to 38 s each on one H200.", "HSE06 single point of a reference in our DFT code (1 atoms): 18 s on 8 vCPUs (AMD EPYC).", "r²SCAN single point, with a search for lower states, in our DFT code, 2 runs (72 to 73 atoms): 32 to 84 s each on 8 vCPUs (AMD EPYC, Intel Xeon).", "r²SCAN single point of a reference in our DFT code (1 atoms): 4 s on 8 vCPUs (AMD EPYC)."]}